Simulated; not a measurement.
{"subject": "β-Ga₂O₃ with Tl on 4.17% of the Ga sites (1.6×10²¹ cm⁻³)", "series": ["Dopants on 4.17% of the Ga sites of β-Ga₂O₃ (1.6×10²¹ cm⁻³)", "Tl on Ga in β-Ga₂O₃"], "host": {"name": "β-Ga₂O₃", "space_group": "C2/m", "conventional_vectors_ang": {"a": [12.256, 0.0, 0.005], "b": [0.0, 3.04, 0.0], "c": [-1.389, 0.0, 5.641]}, "about": "Its lattice was relaxed beforehand in our DFT code, with r²SCAN.", "conduction_edge_at": "Γ", "valence_edge_at": "a point 0.70 Å⁻¹ from Γ"}, "cell": {"about": "One neutral dopant in a periodic cell with the undoped lattice, so the dopants form an ordered array, all of them substitutional, with no pairs, clusters or compensating defects. It doesn't show whether so much can be dissolved, or how much of it would be active in a real sample. In particular, one neutral dopant can't form a negative DX centre by taking another's electron.", "formula": "Ga23O36Tl", "nearest_dopants_apart_ang": 8.7, "vectors_ang": [[4.74, 4.56, 5.643], [-4.74, 4.56, -5.643], [-7.517, 4.56, 5.638]]}, "structure": {"method": "r²SCAN in VASP 6.6.1 (our patched build), on a k-mesh of 3×3×3, through Γ, with our own optimiser. PBEsol first relaxed 12 starts with no symmetry in a cell of 60 atoms: the dopant on each of the 2 distinct sites, and on the best one or two, with its neighbours moved out or in, with a bond broken in either of two ways, and shaken. r²SCAN then relaxed the lowest few there, each with the symmetry that it nearly had, and the best once more with no symmetry and a bond stretched. A form with less symmetry is taken only if it's lower by about 0.03 eV. In r²SCAN, a dopant whose valence differs from the replaced atom's began with a moment, and unless one is given lost it, or was lower without it. A hybrid's own relaxation, which wasn't run, might trap a carrier that this leaves free.", "site": "Ga 4i, beside 6 O", "point_group": "m", "keeps_the_site's_symmetry": true, "dopant's_move_ang": 0.15, "bonds_ang": ["O 2.122", "O 2.148", "O 2.148", "O 2.233", "O 2.292", "O 2.292"], "the_replaced_atom's_bonds_ang": ["O 1.938", "O 1.945", "O 1.945", "O 2.012", "O 2.073", "O 2.073"], "atoms_near_the_dopant_ang": ["Tl 0.000 0.000 0.000", "O 2.114 0.000 0.190", "O -0.527 1.751 1.126", "O -0.527 -1.751 1.126", "O -2.043 0.000 -0.900", "O 0.132 1.652 -1.583", "O 0.132 -1.652 -1.583", "Ga -0.023 3.086 -0.165", "Ga -0.023 -3.086 -0.165", "O 1.055 0.000 2.957", "Ga -1.750 -1.522 -2.237", "Ga -1.750 1.522 -2.237", "Ga 0.081 1.560 2.842", "Ga 0.081 -1.559 2.842", "Ga -3.307 0.000 0.467", "Ga 2.979 -1.566 0.495", "Ga 2.979 1.567 0.495", "O 2.437 0.000 -2.554", "O -2.753 0.000 2.223", "Ga 1.478 1.539 -2.864", "Ga 1.478 -1.539 -2.864", "O 1.898 -3.032 0.202", "O 1.898 3.032 0.202", "O -1.350 0.000 -3.393", "O -1.949 3.070 -0.855", "O -1.949 -3.070 -0.855"], "other_forms": [{"energy_over_it_eV": 0.31, "site": "Ga 4i, beside 4 O", "point_group": "m", "keeps_the_site's_symmetry": true, "dopant's_move_ang": 0.05, "bonds_ang": ["O 2.037", "O 2.074", "O 2.074", "O 2.086"]}]}, "lattice_strain": {"method": "r²SCAN in VASP 6.6.1 (our patched build): the doped cell's stress, less the undoped cell's and corrected for the plane waves' cutoff and the forces left on its atoms, over the host's stiffness. This is the strain that would free the cell, to first order, averaged over the dopant's orientations. It includes the free carriers' own effect. The bands below are at the undoped lattice, and the gap's further change is the undoped host's under this strain, in r²SCAN.", "known_error": "Against measured lattices, for 17 dopants in Si, Ge, diamond, GaAs, GaSb and two oxides, the median error in the strain over the dopants' density was 0.25 Å³, or 9%, with every sign right, which passed our check. In those oxides, Nb's in SrTiO₃ was 1% too large, and Sn's in In₂O₃ 37% too small. It has no layered host.", "mean_linear_strain_percent": 0.633, "by_axis_percent": {"along a": 0.667, "along b": 0.849, "normal to a and b": 0.384}, "linear_strain_over_the_dopants'_density_ang3": 3.99, "gap's_further_change_eV": -0.149}, "bands": {"method": "Each method is a self-consistent run in VASP 6.6.1 (our patched build) on the structure above, with a Gaussian smearing of 0.08 eV and no spin–orbit coupling. Our own script unfolds its orbitals by projecting them on the host's Bloch states. A doped cell's band edge is where most of the weight of the host's edge state has gone, so the dopant's own states may lie in the gap beyond it. Where the dopant splits degenerate states, an edge or valley is the mean of those that fold onto one k-point of the cell. Changes are from the same cell with no dopant, and an edge's own shift is against the mean potential at the cores of the host's atoms beyond the dopant's neighbours. A share on an atom is that of the weight within all the atoms' spheres. Carriers count as free where over half of their orbital (or 35%, if that gives a whole number of them) lies on the host's few states nearest the edge, or nearly all on its nearest dozen, and the edge itself holds some. Two filled orbitals that share one such state evenly count as one. The plane waves reach 430 eV, with the PAW files Ga_d_GW, O_GW and Tl_d_GW. The array folds host states near the conduction edge onto each other, and the dopant's self-consistent potential mixes them. The scattering potential is the root-mean-square matrix element between those that first become nearly level, about 1.21 eV from the edge and 0.67 Å⁻¹ apart, times the cell's volume. Where a second band is nearly level at the same wavevector, the mean includes the element with it too, which may be zero by symmetry. In the Born approximation the rate of scattering between them goes as its square. It isn't a mobility, and says nothing of scattering between other states. It's left out where the dopant mixes them strongly with further levels. Levels are from the doped cell's valence edge, and their ranges are over the k-points that were run. The dopant's own are the states with over a quarter of their weight on it, within the energies that were looked at.", "known_error": "For 11 isovalent dopants in tetrahedral hosts and In₂O₃, HSE06's change of gap, with the lattice free, always had the measured sign, and a median error of 0.02 eV, or 18% (15 to 34% in the meta-GGAs). It missed our check on the differences between one host's dopants. In our tests on F in ZnO and Al in Si, a cutoff of 620 eV with finer grids moved the meta-GGAs' change of gap, Fermi level and mass by at most 1%. For Al in 54 atoms of Si, a finer k-mesh moved HSE06's by 3%, 1% and under 1%. The array's shape matters. For 147 dopants in two shapes of cell, scaled to one concentration, r²SCAN's change of gap differed by a median of 0.012 eV (28% of it), and for one in ten by over 0.04 eV, or more than its own size. ", "HSE06, a screened hybrid": {"k_mesh": "2×2×2, shifted off Γ", "spin": "It was run without spin.", "outcome": "It gives no free carriers.", "undoped_gap_eV": 4.149, "gap_change_eV": -0.163, "conduction_edge": {"shift_eV": -0.157, "weight_kept_percent": 96, "on_the_dopant_percent": 9.9}, "valence_edge": {"shift_eV": 0.006, "weight_kept_percent": 76, "on_the_dopant_percent": 3.5, "split_between": [{"shift_eV": -0.172, "weight_percent": 11}, {"shift_eV": -0.12, "weight_percent": 18}, {"shift_eV": 0.042, "weight_percent": 64}]}, "gap_between_the_cell's_filled_and_empty_bands_at_the_k_points_run_eV": 3.936, "conduction_band_at_the_level_that_one_electron_for_each_dopant_would_reach": {"slope_over_the_undoped_band's": 0.91, "with_only_the_seven_nearest_put_down_to_the_array": 0.89, "with_the_array's_own_slowing": 0.76, "weight_kept_percent": 74, "on_the_dopant_percent": 21.0, "mostly_in_its_shell": "s", "on_the_replaced_atom_when_undoped_percent": 2.1}, "scattering_potential_for_electrons_eV_ang3": 130.0, "notes": ["The cell's own gap is narrower than that between these edges, since other states lie between them."]}, "r²SCAN, a meta-GGA": {"k_mesh": "4×4×4, shifted off Γ", "spin": "It was run without spin.", "outcome": "It gives no free carriers.", "undoped_gap_eV": 2.964, "gap_change_eV": -0.157, "conduction_edge": {"shift_eV": -0.143, "weight_kept_percent": 96, "on_the_dopant_percent": 9.4}, "valence_edge": {"shift_eV": 0.014, "weight_kept_percent": 81, "on_the_dopant_percent": 2.3, "split_between": [{"shift_eV": -0.166, "weight_percent": 13}, {"shift_eV": 0.021, "weight_percent": 75}]}, "gap_between_the_cell's_filled_and_empty_bands_at_the_k_points_run_eV": 2.8, "conduction_band_at_the_level_that_one_electron_for_each_dopant_would_reach": {"slope_over_the_undoped_band's": 0.91, "with_only_the_seven_nearest_put_down_to_the_array": 0.88, "with_the_array's_own_slowing": 0.76, "weight_kept_percent": 73, "on_the_dopant_percent": 21.0, "mostly_in_its_shell": "s", "on_the_replaced_atom_when_undoped_percent": 2.0}, "scattering_potential_for_electrons_eV_ang3": 120.0}, "TASK, a meta-GGA made for band gaps": {"k_mesh": "4×4×4, shifted off Γ", "spin": "It was run without spin.", "outcome": "It gives no free carriers.", "undoped_gap_eV": 4.058, "gap_change_eV": -0.276, "conduction_edge": {"shift_eV": -0.273, "weight_kept_percent": 91, "on_the_dopant_percent": 16.0, "split_between": [{"shift_eV": -0.273, "weight_percent": 91}, {"shift_eV": 1.504, "weight_percent": 8}]}, "valence_edge": {"shift_eV": 0.003, "weight_kept_percent": 82, "on_the_dopant_percent": 2.7, "split_between": [{"shift_eV": -0.162, "weight_percent": 19}, {"shift_eV": 0.026, "weight_percent": 72}]}, "gap_between_the_cell's_filled_and_empty_bands_at_the_k_points_run_eV": 3.758, "dopant's_own_levels": [{"shell": "s", "lies": "in the conduction band", "mean_eV": 4.77, "range_eV": [4.41, 4.97], "filled_percent": 0, "on_the_dopant_percent": 37}], "energies_looked_at_eV": [-1.2, 7.3]}, "LAK, a meta-GGA made for gaps and bonding": {"k_mesh": "4×4×4, shifted off Γ", "spin": "It was run without spin.", "outcome": "It gives no free carriers.", "undoped_gap_eV": 3.243, "gap_change_eV": -0.166, "conduction_edge": {"shift_eV": -0.153, "weight_kept_percent": 96, "on_the_dopant_percent": 10.0}, "valence_edge": {"shift_eV": 0.013, "weight_kept_percent": 82, "on_the_dopant_percent": 2.2, "split_between": [{"shift_eV": -0.169, "weight_percent": 13}, {"shift_eV": 0.02, "weight_percent": 75}]}, "gap_between_the_cell's_filled_and_empty_bands_at_the_k_points_run_eV": 3.07, "conduction_band_at_the_level_that_one_electron_for_each_dopant_would_reach": {"slope_over_the_undoped_band's": 0.9, "with_only_the_seven_nearest_put_down_to_the_array": 0.87, "with_the_array's_own_slowing": 0.73, "weight_kept_percent": 71, "on_the_dopant_percent": 23.0, "mostly_in_its_shell": "s", "on_the_replaced_atom_when_undoped_percent": 2.1}, "scattering_potential_for_electrons_eV_ang3": 130.0}, "agreement": "The methods agree on the number of free carriers. At the undoped lattice the gap narrows in HSE06, r²SCAN, TASK and LAK."}, "run_times": ["PBEsol relaxation of a doped cell in VASP, 12 runs (60 atoms): 207 to 583 s each on 8 vCPUs (AMD EPYC, Intel Xeon).", "r²SCAN relaxation of a doped cell in VASP, 3 runs (60 atoms): 1,371 to 1,548 s each on 32 vCPUs (Intel Xeon).", "r²SCAN stress of the doped cell in VASP (60 atoms): 1,104 s on 32 vCPUs (AMD EPYC).", "r²SCAN stress of the undoped cell in VASP (60 atoms): 1,383 s on 32 vCPUs (AMD EPYC).", "r²SCAN bands of the doped cell in VASP (60 atoms): 674 s on 32 vCPUs (Intel Xeon).", "r²SCAN bands of the undoped cell in VASP (60 atoms): 1,016 s on 32 vCPUs (AMD EPYC).", "TASK bands of the doped cell in VASP (60 atoms): 1,292 s on 32 vCPUs (AMD EPYC).", "TASK bands of the undoped cell in VASP (60 atoms): 1,125 s on 32 vCPUs (AMD EPYC).", "LAK bands of the doped cell in VASP (60 atoms): 946 s on 32 vCPUs (Intel Xeon).", "LAK bands of the undoped cell in VASP (60 atoms): 1,066 s on 32 vCPUs (AMD EPYC).", "HSE06 bands of the doped cell in VASP (60 atoms): 5,074 s on 32 vCPUs (AMD EPYC).", "HSE06 bands of the undoped cell in VASP (60 atoms): 4,177 s on 32 vCPUs (AMD EPYC)."]}